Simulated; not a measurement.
{"formula": "C18H24N6NiS4", "space_group": "C2", "property": "orbital make-up of the electronic states", "method": {"name": "r²SCAN+rVV10, with Löwdin's projections of the states", "program": "our DFT code", "known_error": "In our tests on 61 crystals, our DFT code and VASP agreed within 0.05 eV on a centre and 1 point on a share nine times in ten, but another choice of orbitals often changes a share by 10 to 60% of itself, and typically moves a centre by 0.1 eV, or by 0.3 for an early metal's d and 0.7 for a metal's p."}, "notes": ["Our DFT code projects the states on free atoms' orbitals, made orthogonal by Löwdin's method, and our own script averages over energy, so counts and shares are approximate.", "A shell's centre is the mean energy of the middle 80% of its filled states, over all its element's atoms, and its marks are the means around their 10% and 90% points. Its count includes its share of the bonds, so a formally empty shell has one too.", "Energies are from the valence-band top, and states are counted down to −12 eV. A shell may have gaps between its marks, so its centre is a mean and needn't be a level. Weight in a distant band can pull a mark far out, and the centre too.", "The shares of the highest filled and the lowest empty state are means over any states that are degenerate with them. Those within 0.3 eV can differ, since a flatter band nearby can outweigh that state.", "The rest of the states lies in shells that aren't named, such as most elements' outer s, or in no orbital, as between the atoms. Most metals' empty p shells aren't projected on, so their neighbours' counts and shares take in part of that weight."], "caution": "Some of these results are doubtful; see the notes after them.", "structure": {"cell": {"a": 16.006, "b": 4.948, "c": 14.623, "beta": 114.02}, "sites": [["N", "4c", 0.0633, 0, 0.1406], ["N", "4c", 0.1324, 0.8157, 0.1791], ["N", "4c", 0.239, 0.5794, 0.1459], ["H", "4c", 0.0015, 0.5325, 0.7884], ["H", "4c", 0.007, 0.3672, 0.3609], ["H", "4c", 0.0463, 0.392, 0.9093], ["H", "4c", 0.0908, 0.293, 0.8215], ["H", "4c", 0.0922, 0.1846, 0.5429], ["H", "4c", 0.0967, 0.8323, 0.7484], ["H", "4c", 0.1363, 0.6432, 0.6714], ["H", "4c", 0.1838, 0.5875, 0.8023], ["H", "4c", 0.2038, 0.1082, 0.699], ["H", "4c", 0.2096, 0.7987, 0.5509], ["H", "4c", 0.2116, 0.359, 0.2524], ["H", "4c", 0.24, 0.0061, 0.9059], ["Ni", "2a", 0, 0.0078, 0], ["C", "4c", 0.0285, 0.3475, 0.8307], ["C", "4c", 0.0417, 0.1302, 0.206], ["C", "4c", 0.0571, 0.2063, 0.3812], ["C", "4c", 0.0824, 0.0774, 0.3119], ["C", "4c", 0.1034, 0.1092, 0.4793], ["C", "4c", 0.1572, 0.7415, 0.7442], ["C", "4c", 0.1644, 0.9077, 0.4853], ["C", "4c", 0.1693, 0.7552, 0.1161], ["C", "4c", 0.2297, 0.9508, 0.7563], ["S", "4c", 0.1332, 0.9083, 0.9989], ["S", "4c", 0.1656, 0.8351, 0.3716]], "relaxed_in": "r²SCAN+rVV10", "starting_structure": "a measured one from the Crystallography Open Database"}, "values": {"filled_shells": {"N 2p": {"electrons_per_atom": 3.5, "centre_eV": -5.8, "lower_mark_eV": -10.7, "upper_mark_eV": -1.2}, "H 1s": {"electrons_per_atom": 0.7, "centre_eV": -6.56, "lower_mark_eV": -11.0, "upper_mark_eV": -4.1}, "Ni 3d": {"electrons_per_atom": 8.6, "centre_eV": -1.33, "lower_mark_eV": -3.9, "upper_mark_eV": -0.1}, "C 2p": {"electrons_per_atom": 2.8, "centre_eV": -5.86, "lower_mark_eV": -9.7, "upper_mark_eV": -2.4}, "S 3p": {"electrons_per_atom": 4.0, "centre_eV": -3.5, "lower_mark_eV": -7.2, "upper_mark_eV": -1.2}}, "shares_within_0.3_eV_of_the_valence_band_top_percent": {"Ni 3d": 51, "S 3p": 30, "C 2p": 8, "N 2p": 8, "H 1s": 1, "the rest": 2}, "shares_within_0.3_eV_of_the_conduction_band_bottom_percent": {"Ni 3d": 42, "S 3p": 25, "N 2p": 11, "C 2p": 10, "H 1s": 1, "the rest": 11}, "shares_of_the_highest_filled_state_percent": {"Ni 3d": 48, "S 3p": 31, "C 2p": 10, "N 2p": 9, "H 1s": 1, "the rest": 2}, "shares_of_the_lowest_empty_state_percent": {"Ni 3d": 45, "S 3p": 25, "N 2p": 10, "C 2p": 7, "H 1s": 1, "the rest": 11}}, "ground_state": {"method": "r²SCAN+rVV10", "program": "our DFT code", "energy_above_hull_meV_per_atom": 217, "magnetic_order": "none"}, "notes_on_the_results": {"notes": ["What a shell has below the lowest energy that is counted, as in the 2s bands of N, O and F, is left out, so its count can be short. That limit may run through a band here, so the marks and centres of N 2p and H 1s may depend on it.", "The remaining notes are on the crystal's structure and ground state.", "In our tests on crystals of molecules, so narrow a gap in r²SCAN+rVV10 was typically 40 to 50% narrower than HSE06's."]}, "run_times": {"this_property": ["Our DFT code, r²SCAN+rVV10 single point with density of states (53 atoms, 6×6×6 k-mesh, 12×12×12 k-mesh for the density of states): 18 min on 16 vCPUs (AMD EPYC)."]}}